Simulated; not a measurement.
{"material": "amorphous SiO₂/largely crystalline HfO₂ with an oxide layer of 75% Ba and 25% Po", "family": "dipole layers between amorphous silica and largely crystalline hafnia", "design": {"dopant": "Ba", "codopant": "Po", "share": 25}, "added_cations_1e14_per_cm2": {"Ba": 5.44, "Po": 1.81}, "method": "Learned potentials made this structure. NEP89 quenched the two films, and PET-MAD relaxed them, and then, with every mass set to 25 u, melted the middle of the stack at 5000 K, held it at 3200 K for 4.5 ps, cooled it to 1400 K in 9 ps and then to 100 K, and relaxed it. r²SCAN at 500 eV (PAW, Γ point, dipole correction) then relaxed it for up to 12 steps, towards 0.12 eV/Å. Atoms tagged 0 stayed where the potentials put them, and those tagged 2 moved as one body. The undoped stacks' and crystalline oxides' values were calculated beforehand in the DFT code, with the same PAW files. A threshold shift is the vacuum step of a blank, which is the same stack with a layer of HfO₂, less this stack's.", "check_against_measurements": "This method missed its check: for six elements, differences between mean shifts were 0.32 V off, where 0.25 was allowed and predicting no change gives 0.44. That supports a large change's direction, and not its size. The other quantities are unchecked. No measured shift was compared for Ba. No measured shift was compared for Po.", "limits": "There is no silicon channel, gate metal or fixed charge, and the layer was put at the interface by hand. The potentials have no explicit long-range electrostatics. PET-MAD's energies favour large dipoles more than r²SCAN's do, so it probably exaggerates differences between layers. The slab's free faces can set its gap. The melt's height is fixed by an assumed volume for each oxide, which the added thickness mostly repeats.", "note": "This is one small glass. Its step scatters from glass to glass by 0.6 to 1.2 V, depending on the layer, so only the mean of many is a prediction. A state's shares are as the DFT code divides it among the atoms, and another division would give other shares.", "zero_of_the_shifts": "The blank only adds HfO₂ to HfO₂, which should shift nothing, yet its vacuum step lies 0.26 ± 0.05 V from that of the stack with no layer, for an unknown cause. So the zero of these shifts is unsure by about that much, and those from the blank were mostly more negative than the measured ones.", "threshold_shift_of_all_cells_V": {"mean": -1.208, "standard_error": 0.083, "cells": 128, "mean_from_the_stack_with_no_layer": -0.944}, "r2SCAN": {"vacuum_step_hafnia_less_silica_eV": -0.716, "slab_gap_eV": 3.208, "highest_filled_state_shares": {"O": 0.95, "Si": 0.0, "Hf": 0.04, "Po": 0.0, "Ba": 0.0}, "lowest_empty_state_shares": {"O": 0.48, "Si": 0.01, "Hf": 0.03, "Po": 0.45, "Ba": 0.03}, "threshold_shift_V": -1.287, "largest_force_left_eV_per_angstrom": 0.112, "dopants": {"Ba": {"effective_coordination_number": 5.18, "oxygen_bond_angstrom": 2.707, "share_of_its_oxygens_on_Si": 0.62, "share_of_its_oxygens_on_Hf": 0.42}, "Po": {"effective_coordination_number": 3.8, "oxygen_bond_angstrom": 2.103, "share_of_its_oxygens_on_Si": 0.38, "share_of_its_oxygens_on_Hf": 0.5}}, "Si_O_Si_bridges": 42, "oxygens_on_one_Si": 12, "O_O_bonds": 0}, "structure_from_the_learned_potentials": {"cell_angstrom": [10.5, 10.5, 30.0], "elements": "O O Si O Si Si Si O O O O Si O O O O O O O Si O Si O Si O Si Si O O Si O Si O O O O O Si O O Si O Si Si O O Si O O O O Si Si O O O Si O Si O O O O O O O O Si O Si Si O Hf O O Hf O Hf O O Hf O Hf O O O O O Hf Hf O O Hf O O O O Hf O O Hf O O O O O O O Hf Hf O O O O Hf O Hf O Hf Hf O O Hf Hf Hf O O Hf O O Hf O Hf O O O O Hf O Hf O O O O Po Ba Ba O O O O O O Ba Ba Ba Po Ba O O O O", "tags": "011100011011011010010101011011011011110001000101111110110001100010011101221111111222212112211211212112111122122121222221122211212222211122112121111111111111111111", "positions_angstrom": [[1.367, 3.552, 9.032], [10.421, 3.664, 11.209], [6.925, 4.799, 9.518], [5.35, 5.021, 13.96], [2.68, 0.043, 7.237], [1.785, 3.06, 7.536], [7.221, 2.867, 5.921], [4.726, 10.153, 12.724], [1.143, 10.084, 11.77], [1.906, 1.447, 7.469], [6.743, 0.167, 11.252], [3.909, 8.715, 12.378], [5.672, 4.278, 8.624], [8.185, 3.419, 12.68], [4.76, 7.347, 12.675], [3.459, 10.0, 8.583], [3.551, 4.559, 11.476], [0.466, 3.497, 6.61], [2.461, 7.602, 8.562], [4.189, 4.039, 14.557], [6.526, 1.433, 5.519], [10.053, 0.912, 17.556], [8.234, 2.994, 7.273], [7.72, 9.627, 10.531], [9.153, 5.465, 6.543], [5.644, 6.631, 13.853], [7.775, 2.493, 13.926], [6.089, 9.77, 6.753], [9.183, 10.071, 10.983], [5.698, 0.89, 12.19], [8.081, 5.749, 8.861], [0.238, 10.32, 10.517], [0.238, 3.83, 14.666], [5.876, 3.805, 6.134], [0.24, 1.342, 9.922], [3.678, 2.88, 13.489], [7.868, 3.634, 10.176], [0.964, 2.704, 10.365], [10.291, 7.312, 7.856], [7.688, 7.738, 7.331], [4.943, 3.433, 7.444], [6.505, 1.504, 13.506], [8.811, 6.591, 7.664], [9.366, 3.856, 6.39], [3.839, 0.305, 6.089], [3.696, 8.552, 10.751], [5.399, 0.698, 6.486], [2.223, 2.337, 11.301], [7.575, 8.079, 11.001], [7.164, 6.733, 13.225], [8.726, 0.003, 17.454], [8.859, 4.075, 11.388], [7.486, 6.595, 11.637], [5.242, 8.067, 8.543], [6.409, 5.724, 10.773], [4.702, 3.049, 15.761], [3.756, 8.474, 9.115], [8.5, 3.417, 5.001], [6.584, 8.789, 7.921], [4.86, 2.029, 11.417], [2.726, 8.638, 13.466], [1.533, 9.385, 6.94], [3.312, 3.668, 7.234], [7.314, 9.8, 8.97], [8.891, 5.719, 11.582], [0.505, 9.265, 9.333], [5.182, 1.82, 7.676], [10.475, 2.232, 14.975], [9.156, 1.594, 14.199], [3.606, 3.032, 11.836], [1.046, 8.33, 8.119], [1.257, 1.315, 14.786], [8.37, 9.613, 23.465], [4.872, 0.549, 24.992], [10.053, 6.597, 19.248], [1.458, 0.013, 19.594], [1.43, 9.333, 21.338], [4.834, 5.362, 19.648], [8.326, 9.342, 21.346], [6.714, 9.245, 19.347], [10.099, 2.752, 20.866], [10.117, 5.481, 23.183], [1.365, 4.362, 23.469], [3.12, 0.225, 23.18], [3.118, 5.472, 23.174], [6.581, 6.556, 19.339], [10.12, 0.23, 23.172], [6.596, 3.996, 19.401], [1.289, 5.379, 19.634], [6.62, 6.948, 24.565], [1.368, 0.547, 24.993], [5.027, 5.124, 17.525], [4.868, 0.043, 19.329], [1.365, 2.989, 24.943], [0.421, 6.884, 15.092], [5.456, 7.406, 15.233], [4.865, 2.991, 24.947], [8.364, 5.389, 19.638], [3.117, 2.947, 22.986], [10.079, 2.246, 16.589], [6.576, 2.599, 20.882], [8.367, 5.801, 24.999], [3.041, 9.25, 19.297], [1.323, 4.107, 21.321], [4.862, 9.327, 21.205], [1.33, 1.562, 20.954], [10.118, 8.204, 22.986], [6.619, 8.202, 22.982], [6.582, 7.927, 20.893], [10.119, 6.951, 24.571], [4.869, 5.799, 24.988], [4.823, 6.794, 21.125], [10.12, 2.954, 22.985], [8.366, 4.104, 21.307], [3.12, 6.946, 24.561], [3.119, 8.198, 22.978], [10.12, 1.697, 24.567], [6.621, 0.23, 23.175], [6.62, 1.695, 24.57], [3.132, 2.643, 20.858], [10.104, 4.101, 19.389], [8.37, 0.547, 24.992], [1.369, 9.612, 23.464], [3.119, 1.696, 24.571], [10.098, 7.955, 20.87], [4.853, 4.073, 21.299], [8.368, 8.243, 24.938], [3.123, 7.949, 20.848], [4.868, 8.24, 24.936], [8.371, 2.989, 24.94], [4.868, 4.358, 23.468], [6.62, 5.477, 23.177], [8.369, 4.364, 23.47], [4.84, 1.54, 21.017], [8.389, 1.556, 21.1], [8.362, 6.828, 21.114], [1.371, 8.241, 24.937], [4.87, 9.612, 23.464], [6.624, 1.268, 19.262], [8.31, 0.08, 19.676], [1.371, 5.8, 24.994], [10.129, 9.415, 19.511], [6.614, 2.95, 22.989], [3.037, 4.032, 19.384], [6.514, 3.743, 17.13], [1.885, 5.87, 12.678], [6.985, 8.381, 17.009], [3.113, 6.535, 19.222], [9.982, 1.45, 19.121], [8.014, 5.171, 17.465], [1.231, 5.225, 17.403], [1.034, 0.247, 17.511], [3.143, 1.312, 19.168], [0.262, 9.536, 13.868], [2.436, 2.905, 17.16], [3.904, 0.452, 15.144], [10.156, 5.328, 16.085], [3.171, 7.02, 16.573], [7.552, 3.431, 15.2], [1.348, 6.824, 21.058], [2.959, 4.981, 14.974], [4.924, 10.126, 17.367]]}, "structure_after_r2SCAN": {"cell_angstrom": [10.5, 10.5, 30.0], "elements": "O O Si O Si Si Si O O O O Si O O O O O O O Si O Si O Si O Si Si O O Si O Si O O O O O Si O O Si O Si Si O O Si O O O O Si Si O O O Si O Si O O O O O O O O Si O Si Si O Hf O O Hf O Hf O O Hf O Hf O O O O O Hf Hf O O Hf O O O O Hf O O Hf O O O O O O O Hf Hf O O O O Hf O Hf O Hf Hf O O Hf Hf Hf O O Hf O O Hf O Hf O O O O Hf O Hf O O O O Po Ba Ba O O O O O O Ba Ba Ba Po Ba O O O O", "tags": "011100011011011010010101011011011011110001000101111110110001100010011101221111111222212112211211212112111122122121222221122211212222211122112121111111111111111111", "positions_angstrom": [[1.367, 3.552, 9.032], [10.358, 3.623, 11.209], [6.919, 4.801, 9.516], [5.219, 4.968, 13.982], [2.68, 0.043, 7.237], [1.785, 3.06, 7.536], [7.221, 2.867, 5.921], [4.577, 10.084, 12.737], [1.101, 10.15, 11.757], [1.906, 1.447, 7.469], [6.639, 0.031, 11.292], [3.791, 8.638, 12.366], [5.672, 4.278, 8.624], [8.072, 3.332, 12.672], [4.675, 7.291, 12.643], [3.459, 10.0, 8.583], [3.491, 4.509, 11.465], [0.466, 3.497, 6.61], [2.461, 7.602, 8.562], [4.03, 3.984, 14.531], [6.526, 1.433, 5.519], [9.676, 0.887, 17.528], [8.234, 2.994, 7.273], [7.686, 9.589, 10.541], [9.153, 5.465, 6.543], [5.512, 6.575, 13.846], [7.617, 2.419, 13.925], [6.089, 9.77, 6.753], [9.142, 10.074, 10.971], [5.574, 0.792, 12.186], [8.081, 5.749, 8.861], [0.197, 10.336, 10.496], [0.036, 3.767, 14.654], [5.876, 3.805, 6.134], [0.171, 1.342, 9.859], [3.583, 2.815, 13.453], [7.837, 3.62, 10.163], [0.906, 2.686, 10.339], [10.291, 7.312, 7.856], [7.688, 7.738, 7.331], [4.943, 3.433, 7.444], [6.363, 1.418, 13.497], [8.811, 6.591, 7.664], [9.366, 3.856, 6.39], [3.839, 0.305, 6.089], [3.661, 8.539, 10.733], [5.399, 0.698, 6.486], [2.153, 2.295, 11.268], [7.604, 8.032, 11.023], [7.052, 6.683, 13.248], [8.323, 0.018, 17.404], [8.789, 4.016, 11.419], [7.434, 6.557, 11.672], [5.242, 8.067, 8.543], [6.379, 5.713, 10.764], [4.497, 2.992, 15.75], [3.756, 8.474, 9.115], [8.5, 3.417, 5.001], [6.584, 8.789, 7.921], [4.77, 1.941, 11.387], [2.565, 8.5, 13.398], [1.533, 9.385, 6.94], [3.312, 3.668, 7.234], [7.314, 9.8, 8.97], [8.828, 5.657, 11.657], [0.505, 9.265, 9.333], [5.182, 1.82, 7.676], [10.28, 2.167, 14.963], [8.988, 1.499, 14.172], [3.539, 2.978, 11.806], [1.046, 8.33, 8.119], [1.076, 1.261, 14.8], [7.951, 9.581, 23.424], [4.453, 0.516, 24.951], [9.655, 6.6, 19.198], [1.067, -0.013, 19.559], [1.014, 9.299, 21.289], [4.434, 5.341, 19.616], [7.91, 9.322, 21.301], [6.317, 9.243, 19.32], [9.693, 2.74, 20.824], [9.698, 5.448, 23.142], [0.946, 4.329, 23.428], [2.701, 0.193, 23.139], [2.699, 5.44, 23.133], [6.181, 6.556, 19.287], [9.701, 0.198, 23.131], [6.23, 3.984, 19.351], [0.895, 5.357, 19.583], [6.201, 6.916, 24.524], [0.949, 0.515, 24.952], [4.668, 5.052, 17.48], [4.472, 0.003, 19.299], [0.946, 2.957, 24.902], [0.169, 6.792, 14.999], [5.272, 7.354, 15.214], [4.446, 2.958, 24.906], [7.983, 5.386, 19.612], [2.698, 2.914, 22.946], [9.815, 2.208, 16.554], [6.166, 2.581, 20.848], [7.948, 5.768, 24.958], [2.646, 9.229, 19.27], [0.913, 4.082, 21.266], [4.456, 9.294, 21.162], [0.92, 1.542, 20.904], [9.699, 8.171, 22.945], [6.2, 8.169, 22.941], [6.178, 7.915, 20.862], [9.7, 6.918, 24.53], [4.45, 5.767, 24.947], [4.424, 6.76, 21.089], [9.701, 2.922, 22.944], [7.959, 4.086, 21.261], [2.701, 6.913, 24.521], [2.7, 8.166, 22.937], [9.701, 1.665, 24.526], [6.202, 0.197, 23.134], [6.201, 1.663, 24.529], [2.726, 2.614, 20.82], [9.697, 4.093, 19.335], [7.951, 0.515, 24.952], [0.95, 9.58, 23.423], [2.7, 1.663, 24.53], [9.698, 7.946, 20.831], [4.456, 4.043, 21.242], [7.949, 8.21, 24.897], [2.719, 7.918, 20.814], [4.449, 8.208, 24.895], [7.952, 2.957, 24.9], [4.449, 4.325, 23.427], [6.201, 5.444, 23.136], [7.95, 4.332, 23.429], [4.438, 1.511, 20.982], [7.977, 1.54, 21.06], [7.959, 6.807, 21.076], [0.952, 8.208, 24.896], [4.451, 9.579, 23.423], [6.21, 1.281, 19.199], [7.9, 0.081, 19.64], [0.952, 5.767, 24.953], [9.71, 9.414, 19.482], [6.195, 2.918, 22.948], [2.643, 4.013, 19.345], [6.224, 3.743, 17.127], [1.691, 5.751, 12.675], [6.74, 8.247, 17.062], [2.733, 6.518, 19.17], [9.567, 1.453, 19.075], [7.661, 5.222, 17.4], [0.887, 5.196, 17.34], [0.628, 0.169, 17.501], [2.751, 1.294, 19.125], [0.128, 9.479, 13.799], [2.17, 2.904, 17.101], [3.731, 0.411, 15.129], [9.868, 5.277, 16.0], [2.907, 6.974, 16.52], [7.35, 3.321, 15.207], [0.949, 6.795, 21.003], [2.78, 4.912, 14.91], [4.553, 10.052, 17.348]]}, "run_times": ["melt and quench of 2 cells with the learned potential PET-MAD, 64 runs (162 atoms): 1,970 to 12,846 s each on 4 vCPUs (AMD EPYC, Intel Xeon).", "r²SCAN relaxation, 128 runs (162 atoms): 371 to 2,532 s each on 16 vCPUs (AMD EPYC, Intel Xeon).", "HSE06 single point, 4 runs (162 atoms): 584 to 1,464 s each on 16 vCPUs (AMD EPYC, Intel Xeon)."]}